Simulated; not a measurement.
{"formula": "RbCeS2", "space_group": "R-3m", "property": "orbital make-up of the electronic states", "method": {"name": "r²SCAN+rVV10, with Löwdin's projections of the states", "program": "our DFT code", "known_error": "In our tests on 61 crystals, our DFT code and VASP agreed within 0.05 eV on a centre and 1 point on a share nine times in ten, but another choice of orbitals often changes a share by 10 to 60% of itself, and typically moves a centre by 0.1 eV, or by 0.3 for an early metal's d and 0.7 for a metal's p."}, "notes": ["Our DFT code projects the states on free atoms' orbitals, made orthogonal by Löwdin's method, and our own script averages over energy, so counts and shares are approximate.", "A shell's centre is the mean energy of the middle 80% of its filled states, over all its element's atoms, and its marks are the means around their 10% and 90% points. Its count includes its share of the bonds, so a formally empty shell has one too.", "Energies are from the valence-band top, and states are counted down to −12 eV, or −17 for Rb 4p, Ce 5d and S 3p. A shell may have gaps between its marks, so its centre is a mean and needn't be a level. Weight in a distant band can pull a mark far out, and the centre too.", "The shares of the highest filled and the lowest empty state are means over any states that are degenerate with them. Those within 0.3 eV can differ, since a flatter band nearby can outweigh that state.", "The rest of the states lies in shells that aren't named, such as most elements' outer s, or in no orbital, as between the atoms. Most metals' empty p shells aren't projected on, so their neighbours' counts and shares take in part of that weight.", "The d shell of Ce is wide enough to take in part of the neighbours' states, so its weight in the filled states can be too high.", "These states are calculated without spin–orbit coupling, which would split Ce 4f and Rb 4p.", "The remaining notes are on the crystal's structure and ground state.", "r²SCAN leaves the 4f electron of trivalent Ce at the Fermi level, which can make an insulator a metal. A partly filled 4f shell has several states in r²SCAN, and a calculation can end in one that is up to 0.1 eV per atom above the lowest.", "r²SCAN+rVV10 can choose the wrong magnetic order, or give one to a crystal that really has none."], "caution": "The crystal's structure or ground state is in some doubt; see the notes after the results.", "values": {"filled_shells": {"Rb 4p": {"electrons_per_atom": 6.0, "centre_eV": -11.81, "lower_mark_eV": -12.4, "upper_mark_eV": -11.6}, "Ce 5d": {"electrons_per_atom": 1.7, "centre_eV": null, "lower_mark_eV": null, "upper_mark_eV": -2.8}, "Ce 4f": {"electrons_per_atom": 1.2, "centre_eV": -0.33, "lower_mark_eV": -2.5, "upper_mark_eV": 0.0}, "S 3p": {"electrons_per_atom": 4.8, "centre_eV": -3.02, "lower_mark_eV": -3.8, "upper_mark_eV": -2.3}}, "shares_within_0.3_eV_of_the_valence_band_top_percent": {"Ce 4f": 99, "Ce 5d": 1}, "shares_within_0.3_eV_of_the_conduction_band_bottom_percent": {"Ce 4f": 85, "Ce 5d": 10, "S 3p": 1, "the rest": 3}, "shares_of_the_highest_filled_state_percent": {"Ce 4f": 100}, "shares_of_the_lowest_empty_state_percent": {"Ce 5d": 72, "S 3p": 7, "the rest": 21}, "other_spins_edge_below_the_valence_band_top_eV": 2.07, "other_spins_edge_above_the_conduction_band_bottom_eV": 0.16, "top_and_bottom_have_opposite_spins": false}, "structure": {"cell": {"a": 4.243, "c": 22.773}, "sites": [["Rb", "3a", 0, 0, 0], ["Ce", "3b", 0, 0, 0.5], ["S", "6c", 0, 0, 0.2331]], "relaxed_in": "r²SCAN+rVV10", "starting_structure": "a measured one from the Crystallography Open Database"}, "ground_state": {"method": "r²SCAN+rVV10", "program": "our DFT code", "energy_above_hull_meV_per_atom": 0, "magnetic_order": "ferromagnetic", "kind_of_order_is_decided_in_this_method": false}, "notes_on_the_results": {"notes": ["Part of Ce 5d lies far down, among the s bands, which pull its lower mark down to −12.7 eV, and can pull its centre too, which comes out at −4.33 eV, so neither is given as a value.", "The highest energy at which Rb 4p holds most of the states is −11.32 eV, and the next band begins 6.95 eV above that.", "The remaining notes are on the crystal's structure and ground state.", "The magnetic order is undecided, since the lowest states are too close to rank with confidence.", "The gap depends on the order: in r²SCAN+rVV10 and on the same k-points, another state, with opposed spins and no net moment, has a gap that is 0.07 eV wider.", "Beside the open 4f shell of trivalent Ce, the gap in r²SCAN+rVV10 usually opens at the 4f levels, and one of this size was typically a third of HSE06's in our tests."]}, "run_times": {"this_property": ["Our DFT code, r²SCAN+rVV10 single point with density of states (4 atoms, 8×8×8 k-mesh, 15×15×15 k-mesh for the density of states, spin-polarised): 12 s on 16 vCPUs (AMD EPYC)."]}}